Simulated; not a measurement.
{"formula": "Zn2GeSiN4", "space_group": "I-4", "property": "spin–orbit splittings at the band edges", "method": {"name": "r²SCAN with spin–orbit coupling", "program": "dft", "known_error": "In our tests on 11 semiconductors with no atom heavier than tellurium, r²SCAN's split-off energies were typically 5% under the measured ones (in Carrier and Wei, arXiv:cond-mat/0403409), while its gaps are usually too narrow, and its spin splittings have had only one test against measurement (Sakano et al., arXiv:1205.3005)."}, "notes": ["The bands, and so the gap, were made self-consistent with spin–orbit coupling, with no atom moved.", "Coordinates of k are in the reciprocal axes of the conventional cell.", "The remaining notes are on the crystal's structure and ground state.", "The gap in r²SCAN is typically 20 to 30% too narrow, by our tests."], "values": {"r²SCAN_gap_without_the_coupling_eV": 3.01, "r²SCAN_gap_with_the_coupling_eV": 3.0, "valence_top_at": "near k = (0.59, 0, 0.01)", "conduction_bottom_at": "Γ", "valence_spin_splitting_meV": 10, "conduction_spin_splitting_meV": 0, "conduction_spin_splitting_coefficient_α_eV_Å": "under 0.05"}, "structure": {"cell": {"a": 4.496, "c": 8.515}, "sites": [["Zn", "2a", 0, 0, 0], ["Zn", "2c", 0, 0.5, 0.25], ["Ge", "2b", 0, 0, 0.5], ["Si", "2d", 0, 0.5, 0.75], ["N", "8g", 0.2059, 0.2607, 0.6299]], "relaxed_in": "r²SCAN", "starting_structure": "a calculated one from the Open Quantum Materials Database"}, "ground_state": {"method": "r²SCAN", "program": "dft", "energy_above_hull_meV_per_atom": 9, "magnetic_order": "none"}, "notes_on_the_results": {"notes": ["Without the coupling, neither edge is a threefold level that lies clear of the other bands, so no split-off energy is given.", "Spins at the valence edge: the band's two branches lie 9.9 meV apart. The edge is a valley away from the k-points at which time reversal makes them meet, so it has no Rashba coefficient.", "Spins at the conduction edge: the band's two branches lie within 1 meV of each other. Near Γ they have no splitting that is linear in k, or one with a coefficient under 0.05 eV Å."]}, "run_times": {"this_property": ["r²SCAN+SOC single point with band energies (8 atoms, 5×5×5 k-mesh, with a search for the band edges): 47 s on 16 vCPUs (AMD EPYC)."]}}